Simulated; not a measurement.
{"formula": "Re6Se7I4", "space_group": "R3c", "property": "point defect", "of": {"defect": "interstitial H"}, "method": {"name": "r²SCAN+rVV10 supercell at one k-point, searched from several starting structures in PBEsol, corrected for its size, and set against HSE06's band edges", "program": "VASP 6.6.1, with our DFT code for the band edges and the permittivity, and pydefect 0.10.1 for the correction"}, "notes": ["Charges from +1 to −1 were calculated, in a supercell of 68 atoms whose images lie 10.3 Å apart. There, at one mean-value k-point, away from Γ, VASP relaxed 15 defect structures with PBEsol, and then, with r²SCAN+rVV10, the best at each charge that the defect held. A relaxation stops, often at its first step in the second functional, once it is predicted to gain under 4 meV more in the first or 8 meV in the second, and that gain is counted. One that runs out of steps may have up to 50 meV left. The size correction (after Kumagai and Oba) uses a static permittivity of 6.3 to 7.3 by axis.", "Only its likeliest places were calculated, so a lower one may have been missed. Only the nearest neighbours are listed, so longer bonds may be left out.", "The remaining notes are on the crystal's structure and ground state.", "The gap in r²SCAN+rVV10 is typically 20 to 30% too narrow, by our tests.", "With spin–orbit coupling a gap in r²SCAN+rVV10 is usually too narrow, so it needn't be nearer the real one than the gap without."], "caution": "Some of these results are doubtful; see the notes after them.", "structure": {"cell": {"a": 10.274, "c": 31.978}, "sites": [["Re", "18b", 0.0175, 0.1544, 0], ["Re", "18b", 0.1561, 0.018, 0.5668], ["Se", "6a", 0, 0, 0.4367], ["Se", "18b", 0.0352, 0.3001, 0.0648], ["Se", "18b", 0.0686, 0.3686, 0.169], ["I", "6a", 0, 0, 0.1397], ["I", "18b", 0.0684, 0.3992, 0.9493]], "relaxed_in": "r²SCAN+rVV10", "starting_structure": "a guess, made by putting other elements into another crystal's structure, and relaxing or resizing it with learned potentials"}, "values": {"stable_charges": null, "transition_levels": null, "formation_energy_with_fermi_level_at_valence_band_top_eV": null, "formation_energy_with_fermi_level_in_mid_gap_eV": null}, "ground_state": {"method": "r²SCAN+rVV10", "program": "our DFT code", "energy_above_hull_meV_per_atom": 0, "magnetic_order": "none"}, "notes_on_the_results": {"notes": ["The band edges are HSE06's, by our DFT code, 2.5 eV apart. Aligned by the mean electrostatic potential, HSE06's valence-band top lies 0.29 eV below r²SCAN+rVV10's, and its conduction-band bottom 0.29 eV above r²SCAN+rVV10's, whose gap is 1.91 eV with the supercell's settings. These values leave out spin–orbit coupling, which narrows the ground state's gap by 0.29 eV. Unless it is said below, a deep level stays put while those edges move, so its depth changes by that edge's shift.", "The defect's levels aren't settled, since at a charge of +1 a run didn't finish or didn't settle.", "The study goes on without counting those runs of the defect, so none of the numbers below is settled. As the Fermi level rises through the gap, the defect's charge goes from +1 to −1. (+1/−1) lies 1.19 eV above the valence-band top and 1.30 eV below the conduction-band bottom. It takes more than one electron at once (negative U), and there the charge 0 lies 0.25 eV higher. A missing state could only deepen the acceptor level.", "At a charge of +1, it has 1 Se at 1.59 Å. At a charge of −1, it has 1 Re at 1.63 Å, and one I atom has moved 1.1 Å away from it.", "Formation energy, not settled: 1.90 eV with the Fermi level in mid-gap (0.75 eV at the valence-band top and 0.65 eV at the conduction-band bottom), under the conditions of growth that favour the defect most, with a chemical potential, counted from the element at 0 K, of −0.71 eV for H, in equilibrium with H₂ gas at 1000 K and 1 bar. Steam and other gaseous compounds are counted only as solids at 0 K, so in a crystal that hydrogen reduces easily the true energy is higher. From H₂ gas at 1000 K and 1 bar, whatever else that would form, H⁺ costs 0.75 eV with the Fermi level at the valence-band top.", "At a charge of 0 the defect can capture a hole from the valence-band top, which frees 1.44 eV. Its luminescence isn't settled, since its levels aren't, so these numbers are only for information. The atoms then rearrange, by 17.0 amu^½ Å in mass-weighted distance, and give 1.18 eV to phonons, so the emission peaks at 0.27 eV. An atom moves by 1.5 Å or more, so that distance is too long if a like site lies nearer. By the forces that set off that motion, the phonons' mean energy is 34 meV, and so the Huang–Rhys factor is 35. That makes the band 0.47 eV wide at half its height in the cold, and 0.62 eV at 300 K. The two states' parabolas cross 0.02 eV up, which is the classical barrier to capture without light. Any error in HSE06's gap passes into these energies. This capture is at the level (+1/0), 1.44 eV above the valence-band top and 1.05 eV below the conduction-band bottom. That isn't among the levels above, since the state at a charge of 0 misses being stable by 0.25 eV where it comes nearest. In that state, with one unpaired electron and 56% of the atoms' spin on one I and one Re, it has 1 Re at 1.73 Å and 1 I at 2.07 Å, and one I atom has moved 0.8 Å away from it.", "At a charge of +1 at least one starting structure didn't settle, or rearranged the whole cell, and is left out.", "The remaining notes are on the crystal's structure and ground state.", "The ground state's band edges weren't searched for again with spin–orbit coupling, so its gap with that may be too wide."], "on_the_method": {"known_error": "This sort of defect wasn't checked systematically, but donors' levels deeper than 0.1 eV were 0.4 eV from measured ones on average, and anion vacancies' 0.6 eV; formation energies were 0.5 eV off for Schottky and Frenkel pairs, nearly all in halides, and a like calculation of neutral oxygen vacancies was 0.8 eV off."}}, "run_times": {"this_property": ["Our DFT code, r²SCAN single point (34 atoms, 16 k-points): 32 s on 4 vCPUs (Intel Xeon).", "Our DFT code, r²SCAN single point (34 atoms, 50 k-points): 42 s on 16 vCPUs (Intel Xeon).", "Our DFT code, r²SCAN single point with band energies, 3 runs (34 atoms): from 26 s (16 k-points, bands at 19 k-points) to 31 s (16 k-points, bands at 14 k-points) on 16 vCPUs, summing to 84 s.", "Our DFT code, HSE06 single point with band energies (34 atoms, 2×2×2 k-mesh, bands at 1 k-point): 7.7 min on 32 vCPUs (Intel Xeon).", "Our DFT code, r²SCAN DFPT Γ-point phonons, permittivity and Born charges with their ground state (34 atoms, 16 k-points, further k-points of its own for the field's response): 8.0 min on 16 vCPUs (Intel Xeon).", "pydefect, finite-size charge corrections, 16 runs: 4 to 5 s each on 4 vCPUs (AMD EPYC), summing to 67 s.", "Its runs, timed or not, include those on the perfect crystal, and any on an element, but not those behind its hull of competing phases."]}}